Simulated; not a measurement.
{"material": "Nb(110) on MoN(10−10) (δ-MoN structure)", "family": "metal films on ceramics with which they would react", "design": {"metal": "Nb(110)", "substrate": "MoN(10-10)"}, "interface": "Nb(110) on MoN(10−10) (δ-MoN structure)", "metal_structure": "bcc", "model": "A clean film on a clean face, at 0 K. It is strained to a common cell with at least six of its atoms to a layer, and never to a smaller one or a multiple of that, even where the two lattices match, so it usually meets the face at many different sites. The work of adhesion is the work to part them, or twice the metal's surface energy if that is less. The contact angle follows from it by the Young–Dupré equation.", "method": "r²SCAN+rVV10 with PAW at 450 eV, in the DFT code. The learned potential PET-MAD searched for the face's reconstruction and the film's placing, and DFT relaxed the lowest that it found, with the ceramic's lower half held and the film's outer layers rigid. There is no dipole correction. Each material's crystal and surface energy, and an insulator's band edges, were calculated once beforehand, and aren't among this design's timed runs.", "check_against_measurements": {"summary": "This method failed its check. On 45 pairs that would react, changes in the work of adhesion were 1.3 J/m² from those of liquid drops, mostly read at second hand, where 0.45 was allowed and predicting none gives 0.94. Under half of the large changes had the right sign. The drops' works were divided by 0.78, for temperature. A real drop lies on the products of its reaction, while this film lies on the unreacted crystal. The angle was not scored, and the height and any barrier are unchecked.", "properties": {}}, "known_limit": "The work to part is the strained film's, while the metal's surface energy is the unstrained one. The contact angle, the cap on the work of adhesion and any interface energy therefore mix the two, and may be biased where the strain changes the film's area by over 5%, as it does in this cell. The size of that bias wasn't calculated.", "work_of_adhesion_J_per_m2": 4.18, "work_to_part_J_per_m2": 4.18, "work_to_part_before_sides_relax_J_per_m2": 4.89, "work_to_part_by_PET_MAD_J_per_m2": 3.55, "given_back_as_sides_relax_J_per_m2": {"film": 0.08, "ceramic": 0.64}, "contact_angle_degrees": 47, "metal_surface_energy_J_per_m2": 2.48, "ceramic_surface_energy_mean_of_both_faces_J_per_m2": 2.47, "first_layer_above_highest_ceramic_atom_angstrom": 1.58, "first_layer_to_nearest_ceramic_atom": {"Nb–N": {"least_angstrom": 1.98, "mean_angstrom": 2.32, "film_atoms": 9, "film_atoms_near_the_least": 7, "near_means_within_angstrom": 0.35}, "Nb–Mo": {"least_angstrom": 2.75, "mean_angstrom": 2.86, "film_atoms": 9, "film_atoms_near_the_least": 8, "near_means_within_angstrom": 0.35}}, "in_the_top_angstrom_of_a_cell_of_the_bare_face": "3 N and 4 Mo", "area_angstrom2": 64.4, "film_principal_strains": [-0.0044, -0.0635], "angle_as_laid_between_film_shortest_in_plane_bond_and_face_shortest_repeat_degrees": 45.5, "k_mesh": [3, 3, 1], "crystals": ["MoN is indexed in P63mc, with a = 5.723 Å, c = 5.630 Å, as DFT relaxed it. It started from the Crystallography Open Database's entry 1532798, which PET-MAD relaxed first."], "structure_relaxed_by_PET_MAD": {"cell_angstrom": [[-5.723, 5.63, 0.0], [-5.723, -5.63, 0.0], [0.0, 0.0, 28.935]], "elements": ["N", "N", "N", "N", "Mo", "Mo", "Mo", "Mo", "Mo", "Mo", "Mo", "Mo", "N", "N", "N", "N", "N", "N", "N", "N", "Mo", "Mo", "Mo", "Mo", "Mo", "Mo", "Mo", "Mo", "N", "N", "N", "N", "N", "N", "N", "N", "Mo", "Mo", "Mo", "Mo", "Mo", "Mo", "Mo", "Mo", "N", "N", "N", "N", "N", "N", "N", "N", "Mo", "Mo", "Mo", "Mo", "Mo", "Mo", "Mo", "Mo", "N", "N", "N", "N", "Nb", "Nb", "Nb", "Nb", "Nb", "Nb", "Nb", "Nb", "Nb", "Nb", "Nb", "Nb", "Nb", "Nb", "Nb", "Nb", "Nb", "Nb", "Nb", "Nb", "Nb", "Nb", "Nb", "Nb", "Nb", "Nb", "Nb", "Nb", "Nb", "Nb", "Nb", "Nb", "Nb", "Nb", "Nb", "Nb"], "positions_angstrom": [[-4.288, 4.186, 5.59], [-4.288, -1.444, 5.59], [-7.148, -1.434, 5.5], [-7.148, 4.196, 5.5], [-8.536, -2.805, 6.243], [-8.536, 2.825, 6.243], [-5.752, -0.058, 6.238], [-5.752, 5.572, 6.238], [-5.762, -2.807, 6.262], [-5.762, 2.823, 6.262], [-2.816, -0.052, 6.24], [-8.539, -0.052, 6.24], [-1.422, 1.383, 5.604], [-7.145, 1.383, 5.604], [-4.288, 1.391, 6.772], [-10.011, 1.391, 6.772], [-5.728, -1.382, 7.83], [-5.728, 4.248, 7.83], [-8.572, -1.468, 7.829], [-2.849, -1.468, 7.829], [-4.236, 0.009, 8.526], [-9.959, 0.009, 8.526], [-1.493, 0.021, 8.553], [-7.216, 0.021, 8.553], [-4.334, 2.782, 8.55], [-4.334, -2.847, 8.55], [-7.099, -2.838, 8.59], [-7.099, 2.792, 8.59], [-5.723, -4.354, 9.42], [-5.723, 1.276, 9.42], [-2.862, 1.454, 9.421], [-8.585, 1.454, 9.421], [-7.14, -1.367, 10.266], [-1.419, -1.361, 10.279], [-10.006, -1.486, 10.255], [-4.287, -1.486, 10.245], [-5.788, -2.846, 11.076], [-5.811, 2.804, 11.128], [-8.671, -0.012, 11.159], [-2.964, -0.012, 11.103], [-8.474, -2.828, 11.132], [-2.762, -2.825, 11.179], [-5.629, -0.07, 11.118], [-5.606, 5.548, 11.17], [-4.315, 1.462, 11.897], [-4.291, -4.173, 11.958], [-7.116, -4.32, 11.899], [-7.139, 1.327, 11.957], [-8.604, -1.425, 12.72], [-2.814, -1.392, 12.719], [-5.714, -1.414, 14.292], [-5.701, 4.219, 14.522], [-1.36, -0.056, 13.562], [-7.136, -0.071, 13.547], [-4.298, -0.019, 13.456], [-10.022, -0.017, 13.59], [-7.127, -2.808, 13.444], [-7.119, 2.832, 13.576], [-4.332, 2.86, 13.542], [-4.285, -2.75, 13.537], [-2.852, 1.403, 14.052], [-8.574, 1.414, 14.334], [-5.728, -4.151, 14.521], [-5.697, 1.327, 14.522], [-9.814, 1.953, 16.14], [-7.355, 0.857, 16.142], [-10.582, 5.208, 16.136], [-11.721, 0.109, 16.209], [-9.148, -1.199, 16.139], [-12.307, 3.233, 16.134], [-8.021, 4.006, 16.132], [-11.169, -2.932, 16.208], [-14.306, 1.409, 16.049], [-10.19, 3.586, 18.615], [-7.64, 2.35, 18.616], [-5.085, 1.098, 18.658], [-12.084, 1.712, 18.657], [-9.526, 0.46, 18.614], [-6.977, -0.777, 18.616], [-13.997, -0.18, 18.605], [-11.446, -1.411, 18.686], [-8.894, -2.64, 18.607], [-9.855, 2.03, 21.105], [-7.311, 0.779, 21.105], [-10.491, 5.158, 21.105], [-11.763, 0.153, 21.105], [-9.219, -1.098, 21.105], [-12.398, 3.281, 21.105], [-7.947, 3.907, 21.105], [-11.127, -2.974, 21.105], [-14.306, 1.404, 21.105], [-10.173, 3.594, 23.435], [-7.629, 2.343, 23.435], [-5.085, 1.092, 23.435], [-12.081, 1.717, 23.435], [-9.537, 0.466, 23.435], [-6.993, -0.785, 23.435], [-13.988, -0.159, 23.435], [-11.445, -1.41, 23.435], [-8.901, -2.662, 23.435]]}, "structure_relaxed_by_DFT": {"cell_angstrom": [[-5.723, 5.63, 0.0], [-5.723, -5.63, 0.0], [0.0, 0.0, 28.935]], "elements": ["N", "N", "N", "N", "Mo", "Mo", "Mo", "Mo", "Mo", "Mo", "Mo", "Mo", "N", "N", "N", "N", "N", "N", "N", "N", "Mo", "Mo", "Mo", "Mo", "Mo", "Mo", "Mo", "Mo", "N", "N", "N", "N", "N", "N", "N", "N", "Mo", "Mo", "Mo", "Mo", "Mo", "Mo", "Mo", "Mo", "N", "N", "N", "N", "N", "N", "N", "N", "Mo", "Mo", "Mo", "Mo", "Mo", "Mo", "Mo", "Mo", "N", "N", "N", "N", "Nb", "Nb", "Nb", "Nb", "Nb", "Nb", "Nb", "Nb", "Nb", "Nb", "Nb", "Nb", "Nb", "Nb", "Nb", "Nb", "Nb", "Nb", "Nb", "Nb", "Nb", "Nb", "Nb", "Nb", "Nb", "Nb", "Nb", "Nb", "Nb", "Nb", "Nb", "Nb", "Nb", "Nb", "Nb", "Nb"], "positions_angstrom": [[-4.288, 4.186, 5.59], [-4.288, -1.444, 5.59], [-7.148, -1.434, 5.5], [-7.148, 4.196, 5.5], [-8.536, -2.805, 6.243], [-8.536, 2.825, 6.243], [-5.752, -0.058, 6.238], [-5.752, 5.572, 6.238], [-5.762, -2.807, 6.262], [-5.762, 2.823, 6.262], [-2.816, -0.052, 6.24], [-8.539, -0.052, 6.24], [-1.422, 1.383, 5.604], [-7.145, 1.383, 5.604], [-4.288, 1.391, 6.772], [-10.011, 1.391, 6.772], [-5.728, -1.382, 7.83], [-5.728, 4.248, 7.83], [-8.572, -1.468, 7.829], [-2.849, -1.468, 7.829], [-4.236, 0.009, 8.526], [-9.959, 0.009, 8.526], [-1.493, 0.021, 8.553], [-7.216, 0.021, 8.553], [-4.334, 2.782, 8.55], [-4.334, -2.847, 8.55], [-7.099, -2.838, 8.59], [-7.099, 2.792, 8.59], [-5.723, -4.354, 9.42], [-5.723, 1.276, 9.42], [-2.862, 1.454, 9.421], [-8.585, 1.454, 9.421], [-7.133, -1.366, 10.258], [-1.41, -1.361, 10.264], [-10.006, -1.46, 10.23], [-4.282, -1.464, 10.231], [-5.794, -2.842, 11.031], [-5.81, 2.788, 11.044], [-8.647, -0.001, 11.12], [-2.909, -0.003, 11.07], [-8.5, -2.827, 11.055], [-2.766, -2.834, 11.114], [-5.626, -0.055, 11.093], [-5.61, 5.567, 11.131], [-4.312, 1.475, 11.855], [-4.286, -4.174, 11.922], [-7.115, -4.298, 11.85], [-7.136, 1.342, 11.92], [-8.611, -1.418, 12.689], [-2.822, -1.397, 12.688], [-5.718, -1.404, 14.227], [-5.736, 4.235, 14.483], [-1.395, -0.02, 13.51], [-7.136, -0.059, 13.49], [-4.29, -0.018, 13.394], [-10.041, -0.004, 13.557], [-7.118, -2.775, 13.366], [-7.109, 2.839, 13.517], [-4.334, 2.885, 13.508], [-4.3, -2.734, 13.48], [-2.856, 1.439, 13.97], [-8.577, 1.439, 14.261], [-5.737, -4.131, 14.454], [-5.696, 1.316, 14.463], [-9.809, 1.983, 16.066], [-7.371, 0.853, 16.068], [-10.58, 5.208, 16.058], [-11.72, 0.145, 16.136], [-9.166, -1.184, 16.043], [-12.321, 3.264, 16.053], [-8.003, 4.014, 16.019], [-11.174, -2.944, 16.128], [-14.308, 1.414, 15.954], [-10.181, 3.603, 18.514], [-7.647, 2.36, 18.516], [-5.084, 1.11, 18.545], [-12.09, 1.717, 18.547], [-9.528, 0.47, 18.518], [-6.992, -0.776, 18.515], [-14.006, -0.162, 18.488], [-11.448, -1.402, 18.571], [-8.89, -2.644, 18.495], [-9.86, 2.037, 20.958], [-7.316, 0.786, 20.958], [-10.496, 5.165, 20.958], [-11.768, 0.16, 20.958], [-9.224, -1.091, 20.958], [-12.404, 3.288, 20.958], [-7.952, 3.914, 20.958], [-11.132, -2.967, 20.958], [-14.312, 1.411, 20.958], [-10.178, 3.601, 23.288], [-7.634, 2.35, 23.288], [-5.091, 1.099, 23.288], [-12.086, 1.724, 23.288], [-9.542, 0.473, 23.288], [-6.998, -0.778, 23.288], [-13.994, -0.152, 23.288], [-11.45, -1.404, 23.288], [-8.906, -2.655, 23.288]]}, "notes_on_the_results": {"warnings": ["The ceramic's top, from which the height is taken, is at its highest N, and 0.30 Å above the bare face's. Of the atoms in its outer 1 Å, 5 of 6 N have risen by 0.17 to 0.42 Å, 2 of 8 Mo have risen by 0.10 to 0.11 Å and 1 of 6 N has sunk by 0.12 Å. The rest have kept their heights within 0.1 Å.", "By PET-MAD's energies of known phases, these two would react, by 0.56 eV an atom. This is their contact before any new phase has grown."]}, "run_times": ["search of a film's placings with PET-MAD (100 atoms): 69 s on 16 vCPUs (AMD EPYC).", "r²SCAN+rVV10 relaxation of a slab, 5 runs (36 to 100 atoms): 30 to 623 s each on 16 vCPUs (AMD EPYC, Intel Xeon)."]}